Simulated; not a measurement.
{"formula": "SiSe2", "space_group": "I-42d", "property": "self-trapping of a carrier as a small polaron", "of": {"carrier": "hole"}, "method": {"name": "r²SCAN+rVV10 supercell at one k-point, searched from several distortions in PBEsol, with the carrier's self-interaction avoided by taking its energy from an orbital of the distorted, neutral cell and its forces from a run with a twentieth of it", "program": "VASP 6.6.1, with our DFT code for the permittivities", "known_error": "In 34 cases in oxides and halides, of which only three were free holes, it agreed with measurement on whether a carrier traps itself."}, "notes": ["A starting distortion around a single atom was calculated for Se, and for no other element.", "The remaining notes are on the crystal's structure and ground state.", "The gap in r²SCAN+rVV10 is typically 20 to 30% too narrow, by our tests."], "caution": "Some of these results are doubtful; see the notes after them.", "structure": {"cell": {"a": 5.784, "c": 9.17}, "sites": [["Si", "4a", 0, 0, 0], ["Se", "8d", 0.2334, 0.25, 0.125]], "relaxed_in": "r²SCAN+rVV10", "starting_structure": "a calculated one from the Alexandria database"}, "values": {"trapping_energy_eV": 0.0}, "ground_state": {"method": "r²SCAN+rVV10", "program": "our DFT code", "energy_above_hull_meV_per_atom": 0, "magnetic_order": "none"}, "notes_on_the_results": {"notes": ["The supercell has 48 atoms, and its images lie 11.6 Å apart. In that cell, at one mean-value k-point, away from Γ, VASP relaxed three starting distortions with PBEsol, in which none bound the hole, and then the likeliest of them with r²SCAN+rVV10. In r²SCAN+rVV10, at that k-point, the undistorted cell's highest filled orbital is 99% on Se, counting only what lies within spheres about the atoms.", "No self-trapped hole was found. From the likeliest starting structure it spread too far to count as localised in both functionals, even when the forces that it exerts on the atoms were artificially increased. So the trapping energy is given as 0. A large polaron, wider than the cell, isn't ruled out.", "Another form of this crystal is 4 meV per atom lower, so this one may be unstable to a distortion that this supercell can't hold."]}, "run_times": {"this_property": ["Our DFT code, r²SCAN single point, 2 runs (6 atoms): 6 s (75 k-points) and 8 s (245 k-points) on 4 vCPUs (AMD EPYC).", "Our DFT code, r²SCAN single point with band energies, 3 runs (6 atoms, 75 k-points): from 7 s (bands at 17 k-points) to 12 s (bands at 60 k-points) on 4 vCPUs (AMD EPYC), summing to 27 s.", "Our DFT code, r²SCAN DFPT Γ-point phonons, permittivity and Born charges with their ground state (6 atoms, 5×5×5 k-mesh, further k-points of its own for the field's response): 9 s on 16 vCPUs (AMD EPYC).", "pydefect, finite-size charge corrections: 2 s on 4 vCPUs (AMD EPYC)."]}}